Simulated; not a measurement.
{"material": "Au(111) on Zr-ended ZrB₂(0001) (aluminium diboride structure)", "family": "metal films on borides", "design": {"metal": "Au(111)", "substrate": "ZrB2(0001):Zr"}, "interface": "Au(111) on Zr-ended ZrB₂(0001) (aluminium diboride structure)", "metal_structure": "fcc", "model": "A clean film on a clean face, at 0 K. It is strained to a common cell with at least six of its atoms to a layer, and never to a smaller one or a multiple of that, even where the two lattices match, so it usually meets the face at many different sites. The work of adhesion is the work to part them, or twice the metal's surface energy if that is less. The contact angle follows from it by the Young–Dupré equation.", "method": "r²SCAN+rVV10 with PAW at 450 eV, in the DFT code. The learned potential PET-MAD searched for the face's reconstruction and the film's placing, and DFT relaxed the lowest that it found, with the ceramic's lower half held and the film's outer layers rigid. There is no dipole correction. Each material's crystal and surface energy, and an insulator's band edges, were calculated once beforehand, and aren't among this design's timed runs.", "check_against_measurements": {"summary": "The work of adhesion was compared with published wetting, mostly read at second hand (Samsonov 1973, Passerone 2006 and 2007, and others). Nearly all is of liquid drops, whose works were divided by 0.78, the median ratio of the liquids' measured tensions to the calculated surface energies. On 18 pairs, changes were 1.21 J/m² off, against 1.36 for predicting none. All 18 were calculated to wet fully, though 13 were measured at over 90°, perhaps on oxidised faces. Each value is then twice the metal's surface energy, whatever the substrate. With one disputed pair, Cu on TiB₂, the method is no better than predicting no change. The height is unchecked. Those pairs are all on TiB₂, ZrB₂ and HfB₂, so the other borides are unchecked, as are films of Sb, Bi and compounds.", "properties": {"work of adhesion": {"bar": "missed, with an error in a change of 1.21 J/m² where at most 0.45 was allowed, and 55% of signs right where 80% were needed", "least_change_taken_as_resolved": "1.3 J/m²"}}}, "caution": "Some of these results are doubtful; see the notes after them.", "work_of_adhesion_J_per_m2": 2.45, "work_to_part_J_per_m2": 3.95, "work_to_part_before_sides_relax_J_per_m2": 4.07, "work_to_part_by_PET_MAD_J_per_m2": 3.09, "contact_angle_degrees": 0, "metal_surface_energy_J_per_m2": 1.22, "ceramic_surface_energy_mean_of_both_faces_J_per_m2": 4.35, "first_layer_above_highest_ceramic_atom_angstrom": 2.45, "first_layer_to_nearest_ceramic_atom": {"Au–B": {"least_angstrom": 4.06, "mean_angstrom": 4.31}, "Au–Zr": {"least_angstrom": 2.77, "mean_angstrom": 2.82}}, "area_angstrom2": 60.7, "film_principal_strains": [-0.0376, -0.0376], "angle_as_laid_between_film_shortest_in_plane_bond_and_face_shortest_repeat_degrees": 19.1, "k_mesh": [4, 4, 1], "structure_relaxed_by_PET_MAD": {"cell_angstrom": [[-6.328, -5.48, 0.0], [1.582, -8.22, 0.0], [0.0, 0.0, 29.835]], "elements": ["B", "B", "B", "B", "B", "B", "B", "B", "B", "B", "B", "B", "B", "B", "Zr", "Zr", "Zr", "Zr", "Zr", "Zr", "Zr", "B", "B", "B", "B", "B", "B", "B", "B", "B", "B", "B", "B", "B", "B", "Zr", "Zr", "Zr", "Zr", "Zr", "Zr", "Zr", "B", "B", "B", "B", "B", "B", "B", "B", "B", "B", "B", "B", "B", "B", "Zr", "Zr", "Zr", "Zr", "Zr", "Zr", "Zr", "Au", "Au", "Au", "Au", "Au", "Au", "Au", "Au", "Au", "Au", "Au", "Au", "Au", "Au", "Au", "Au", "Au", "Au", "Au", "Au", "Au", "Au", "Au", "Au", "Au", "Au", "Au", "Au", "Au", "Au", "Au", "Au", "Au", "Au", "Au", "Au"], "positions_angstrom": [[-3.163, -9.134, 5.5], [-4.745, -6.394, 5.5], [-1.581, -6.393, 5.5], [-3.163, -3.653, 5.5], [0.001, -3.653, 5.5], [0.001, -9.134, 5.5], [-4.745, -11.874, 5.5], [-1.583, -10.046, 5.5], [-3.165, -7.306, 5.5], [-0.001, -7.306, 5.5], [-1.583, -4.566, 5.5], [-4.746, -10.046, 5.5], [-0.001, -1.826, 5.5], [-4.747, -4.566, 5.5], [-3.164, -10.96, 7.142], [-4.746, -8.22, 7.142], [-1.582, -8.22, 7.142], [-3.164, -5.48, 7.142], [0.0, -5.48, 7.142], [-1.582, -2.74, 7.142], [-4.746, -13.7, 7.142], [-3.164, -9.134, 8.954], [-4.746, -6.394, 8.954], [-1.582, -6.393, 8.954], [-3.164, -3.653, 8.954], [0.0, -3.653, 8.954], [0.0, -9.134, 8.954], [-4.746, -11.874, 8.954], [-1.582, -10.047, 8.954], [-3.164, -7.307, 8.954], [0.0, -7.307, 8.954], [-1.582, -4.567, 8.954], [-4.746, -10.047, 8.954], [0.0, -1.827, 8.954], [-4.746, -4.567, 8.954], [-3.166, -10.958, 10.735], [-4.748, -8.22, 10.735], [-1.58, -8.217, 10.735], [-3.162, -5.479, 10.735], [0.0, -5.478, 10.74], [-1.582, -2.74, 10.735], [-0.0, 0.004, 10.735], [-3.168, -9.127, 12.511], [-4.746, -6.391, 12.501], [-1.574, -6.394, 12.518], [-3.166, -3.656, 12.511], [-0.006, -3.656, 12.519], [0.006, -9.13, 12.511], [-4.746, -11.864, 12.518], [-1.581, -10.044, 12.501], [-3.159, -7.307, 12.512], [0.008, -7.299, 12.517], [-1.58, -4.572, 12.518], [-4.752, -10.04, 12.518], [-0.004, -1.826, 12.511], [-4.744, -4.558, 12.512], [-3.153, -10.927, 14.218], [-4.761, -8.194, 14.218], [-1.559, -8.237, 14.216], [-3.171, -5.502, 14.216], [0.002, -5.479, 14.275], [-1.609, -2.743, 14.217], [1.612, -8.212, 14.217], [-2.168, -7.167, 16.732], [-2.562, -4.425, 16.74], [-1.569, -10.018, 16.691], [0.013, -5.444, 17.083], [-0.385, -2.698, 16.739], [0.409, -8.188, 16.749], [-4.138, -9.212, 16.754], [-4.734, -6.365, 16.686], [-3.737, -11.961, 16.748], [-2.617, -8.796, 19.33], [-3.152, -6.052, 19.341], [-2.094, -11.535, 19.329], [-0.521, -6.987, 19.449], [-1.047, -4.212, 19.45], [0.016, -9.713, 19.331], [-4.709, -10.625, 19.452], [-5.248, -7.881, 19.345], [-4.203, -13.372, 19.348], [-3.144, -10.318, 21.968], [-3.671, -7.578, 21.968], [-4.198, -4.838, 21.968], [-1.034, -8.492, 21.968], [-1.562, -5.752, 21.968], [-2.089, -3.012, 21.968], [1.075, -6.665, 21.968], [0.548, -3.925, 21.968], [0.02, -1.185, 21.968], [-2.089, -7.274, 24.335], [-2.616, -4.534, 24.335], [-1.562, -10.014, 24.335], [0.02, -5.447, 24.335], [-0.507, -2.707, 24.335], [0.548, -8.187, 24.335], [-4.198, -9.101, 24.335], [-4.726, -6.36, 24.335], [-3.671, -11.841, 24.335]]}, "structure_relaxed_by_DFT": {"cell_angstrom": [[-6.328, -5.48, 0.0], [1.582, -8.22, 0.0], [0.0, 0.0, 29.835]], "elements": ["B", "B", "B", "B", "B", "B", "B", "B", "B", "B", "B", "B", "B", "B", "Zr", "Zr", "Zr", "Zr", "Zr", "Zr", "Zr", "B", "B", "B", "B", "B", "B", "B", "B", "B", "B", "B", "B", "B", "B", "Zr", "Zr", "Zr", "Zr", "Zr", "Zr", "Zr", "B", "B", "B", "B", "B", "B", "B", "B", "B", "B", "B", "B", "B", "B", "Zr", "Zr", "Zr", "Zr", "Zr", "Zr", "Zr", "Au", "Au", "Au", "Au", "Au", "Au", "Au", "Au", "Au", "Au", "Au", "Au", "Au", "Au", "Au", "Au", "Au", "Au", "Au", "Au", "Au", "Au", "Au", "Au", "Au", "Au", "Au", "Au", "Au", "Au", "Au", "Au", "Au", "Au", "Au", "Au"], "positions_angstrom": [[-3.163, -9.134, 5.5], [-4.745, -6.394, 5.5], [-1.581, -6.393, 5.5], [-3.163, -3.653, 5.5], [0.001, -3.653, 5.5], [0.001, -9.134, 5.5], [-4.745, -11.874, 5.5], [-1.583, -10.046, 5.5], [-3.165, -7.306, 5.5], [-0.001, -7.306, 5.5], [-1.583, -4.566, 5.5], [-4.746, -10.046, 5.5], [-0.001, -1.826, 5.5], [-4.747, -4.566, 5.5], [-3.164, -10.96, 7.142], [-4.746, -8.22, 7.142], [-1.582, -8.22, 7.142], [-3.164, -5.48, 7.142], [0.0, -5.48, 7.142], [-1.582, -2.74, 7.142], [-4.746, -13.7, 7.142], [-3.164, -9.134, 8.954], [-4.746, -6.394, 8.954], [-1.582, -6.393, 8.954], [-3.164, -3.653, 8.954], [0.0, -3.653, 8.954], [0.0, -9.134, 8.954], [-4.746, -11.874, 8.954], [-1.582, -10.047, 8.954], [-3.164, -7.307, 8.954], [0.0, -7.307, 8.954], [-1.582, -4.567, 8.954], [-4.746, -10.047, 8.954], [0.0, -1.827, 8.954], [-4.746, -4.567, 8.954], [-3.166, -10.959, 10.738], [-4.747, -8.221, 10.738], [-1.581, -8.219, 10.737], [-3.162, -5.481, 10.737], [0.0, -5.48, 10.741], [-1.581, -2.742, 10.737], [-0.0, 0.002, 10.737], [-3.166, -9.13, 12.506], [-4.746, -6.394, 12.496], [-1.577, -6.394, 12.512], [-3.166, -3.657, 12.505], [-0.003, -3.658, 12.514], [0.004, -9.133, 12.506], [-4.748, -11.869, 12.514], [-1.582, -10.046, 12.496], [-3.161, -7.309, 12.505], [0.004, -7.302, 12.512], [-1.579, -4.571, 12.512], [-4.751, -10.046, 12.513], [-0.003, -1.827, 12.506], [-4.745, -4.562, 12.506], [-3.155, -10.934, 14.202], [-4.76, -8.2, 14.204], [-1.565, -8.238, 14.201], [-3.172, -5.502, 14.2], [-0.001, -5.483, 14.257], [-1.607, -2.744, 14.202], [1.606, -8.218, 14.203], [-2.171, -7.153, 16.689], [-2.557, -4.414, 16.688], [-1.576, -10.016, 16.557], [0.007, -5.439, 17.04], [-0.381, -2.698, 16.695], [0.39, -8.181, 16.702], [-4.141, -9.226, 16.711], [-4.735, -6.364, 16.552], [-3.756, -11.969, 16.705], [-2.609, -8.784, 19.221], [-3.15, -6.038, 19.254], [-2.088, -11.522, 19.223], [-0.516, -6.98, 19.388], [-1.042, -4.196, 19.389], [0.02, -9.703, 19.223], [-4.698, -10.614, 19.388], [-5.237, -7.866, 19.258], [-4.196, -13.368, 19.267], [-3.143, -10.322, 21.818], [-3.67, -7.582, 21.818], [-4.198, -4.842, 21.818], [-1.034, -8.495, 21.818], [-1.561, -5.755, 21.818], [-2.088, -3.015, 21.818], [1.076, -6.668, 21.818], [0.548, -3.928, 21.818], [0.021, -1.188, 21.818], [-2.088, -7.277, 24.185], [-2.616, -4.537, 24.185], [-1.561, -10.017, 24.185], [0.021, -5.451, 24.185], [-0.506, -2.71, 24.185], [0.548, -8.191, 24.185], [-4.198, -9.104, 24.185], [-4.725, -6.364, 24.185], [-3.67, -11.844, 24.185]]}, "work_of_adhesion_is_capped": "The calculated work to part is larger than the metal's own work of cohesion, so the work of adhesion is the latter. The work to part is the interface's, and a margin of under about 0.1 J/m² doesn't settle which would break first.", "notes_on_the_results": {"known_limit": "The work to part is the strained film's, while the metal's surface energy is the unstrained one. The contact angle, the cap on the work of adhesion and any interface energy therefore mix the two, and may be biased where the strain changes the film's area by over 5%, as it does in this cell. The size of that bias wasn't calculated. "}, "run_times": ["search of a film's placings with PET-MAD (99 atoms): 49 s on 16 vCPUs (Intel Xeon).", "r²SCAN+rVV10 relaxation of a slab, 5 runs (36 to 99 atoms): 44 to 315 s each on 16 vCPUs (AMD EPYC, Intel Xeon)."]}